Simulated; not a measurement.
{"film": "amorphous Hf₂Si₂O₅N₂", "guest": "Au", "charge": "+1", "method": "Plane-wave PAW DFT in our DFT code, at Γ, in fixed periodic cells with one added atom of the guest. Many starts were proposed by a learned potential, and r²SCAN found every structure here, with a cutoff of 330 eV, coarse grids and a held total spin. Energies are single points at those structures, with a free spin and the program's search for lower electronic states, in r²SCAN, r²SCAN+rVV10 and PBEsol at 570 eV, and in HSE06 and DD-PBE0 at 510 eV. (The cutoffs are smooth, and the program's warnings quote their upper ends, 10% higher.) Another method may prefer another site, spin or path than r²SCAN's. DD-PBE0 is PBE0 with 1/ε∞ of exact exchange, here 0.27. A full shell with a wide gap was tested for a magnetic state only in r²SCAN. There is no spin–orbit coupling, and no thermal or zero-point term. A cell's highest filled and lowest empty Kohn–Sham levels are given where they lie at the guest, shifted for its images, which can put them outside the gap.", "cells": "The film is modelled by 6 periodic cells, with no surface, which were chosen from 12 for a low energy, a wide gap and few dangling bonds. First the learned potential PET-MAD-S 1.6 quenched them from the melt at a median rate of about 70 K/ps, with springs to keep hot anions from pairing. r²SCAN, in an earlier build of our DFT code, then aged each by keeping whichever of over 100 local disturbances lowered it, and r²SCAN+rVV10 relaxed it to zero stress. This record uses 2 of them.", "check_against_measurements": "This film and charge haven't been checked. In the method's main check, which it missed, singly charged ions' barriers in SiO₂ and As₂Se₃ were about a quarter too low. Six looser comparisons were from 56% too low to 31% too high, and four disputed or doubtful measurements were missed by factors of 2 to 9.", "known_errors": "Cells' barriers scatter by a median 21% of their mean. A missed chain leaves a barrier too high, and a missed site too low. Searched twice as hard from another seed, 11 barriers under 2.8 eV moved by a mean of 7% (37% at worst). Higher ones are usually too high: 11 moved by a mean of 12% (39% at worst), mostly downwards. The RPA, at r²SCAN's structures, differed from 113 full shells' barriers by a mean of 4%, and VASP's r²SCAN from 14 barriers by 1%. In cells four times as large, 9 barriers at charge +1 moved by a mean of 1.4%, and 3 other saddles weren't found again. Real films have rarer and deeper traps, and other defects, than a few small cells do.", "film_alone": {"atoms_in_a_cell": {"Hf": 20, "N": 20, "O": 50, "Si": 20}, "density_g_per_cm3": 6.31, "r²SCAN_permittivity_at_Γ_as_a_median_of_three_cells": {"static": 11.9, "optical": 3.76}, "gap_at_Γ_eV": {"r²SCAN": 3.48, "r²SCAN+rVV10": 3.44, "PBEsol": 3.03, "HSE06": 4.38, "DD-PBE0": 5.3}}, "definitions": "A cell's barrier is the highest top on the lowest chain of hops found that takes the guest from its lowest site to a site at least 10 Å away, and counts from the lowest site. The search, in r²SCAN, pulled the guest from the low sites in many directions, ran elastic bands between some of them, converged the saddles that mattered, and relaxed to both sides of each. The other methods were run only at the first site and r²SCAN's one or two highest tops, so they can miss their own highest. It's that atom's own barrier, with no field and no other defect. The charge is the whole cell's, and the barrier has no correction for its images. The film's strain energy is that of its atoms as they stand, with the guest taken away, over the untouched film. Its lasting change compares the last site with the first, each emptied and relaxed. Two of the film's atoms count as bonded up to 0.33 Å over their covalent radii's sum, unless both are Si, Ge, B or P and they share two or more N, O or C neighbours. A bond is listed as broken or made only if their distance also changes by over 0.5 Å, and a metal's contacts with metals, Si or Ge aren't listed.", "this_charge's_mean_energy_over_the_stablest_at_mid-gap_eV": {"r²SCAN": 0.1, "HSE06": 0.0}, "mean_barrier_eV": {"r²SCAN": 2.91, "r²SCAN+rVV10": 2.9, "PBEsol": 2.66, "HSE06": 2.94, "DD-PBE0": 2.96}, "methods_spread_percent_of_r²SCAN's": 10, "methods_agree_on_the_cells'_order": true, "rates": {"about": "log₁₀ of the rate a second of such a move, from each method's mean barrier, with an assumed prefactor of 10¹³ a second, no field, and the film and the charge unchanged. An error of 0.2 eV is 1.5 powers of ten at 400 °C.", "100 °C": {"r²SCAN": -26.3, "r²SCAN+rVV10": -26.2, "PBEsol": -22.9, "HSE06": -26.7, "DD-PBE0": -27.0, "r²SCAN's_slowest_and_fastest_cells": [-26.6, -26.0]}, "400 °C": {"r²SCAN": -8.8, "r²SCAN+rVV10": -8.7, "PBEsol": -6.9, "HSE06": -9.0, "DD-PBE0": -9.2, "r²SCAN's_slowest_and_fastest_cells": [-8.9, -8.6]}}, "by_cell": {"cell 1": {"search": "3 paths that a learned potential proposed, 513 pulls and 27 bands met 177 sites and 33 converged saddles, in 14,839 force calls, of which the last 4,976 gained little or nothing.", "barrier_eV": {"r²SCAN": 2.93, "r²SCAN+rVV10": 2.91, "PBEsol": 2.68, "HSE06": 2.97, "DD-PBE0": 3.0}, "r²SCAN": {"lowest_site": {"film's_bonds_changed": {"broken": {"Hf–O": 3, "Hf–N": 1}, "made": {"Hf–O": 4, "Hf–N": 1}}, "neighbours_Å": "N 2.06, O 2.19, O 2.58", "guest's_Bader_charge_e": 0.39, "cell's_moment_μB": 0, "film's_strain_energy_eV": 0.73, "atoms_within_3.6_Å_of_the_guest_xyz": "N 1.81 -0.55 -0.83; O -2.03 0.82 -0.05; O 0.40 -0.27 2.53; O -0.44 -2.17 -1.52; Si -1.90 1.31 -1.59; O -0.47 1.87 -2.08; Hf 1.50 1.01 -2.21; O -1.45 -2.33 1.40; Si 1.67 0.74 2.53; Si 3.13 0.06 0.05; O 1.61 2.17 1.77; N 2.89 -0.07 1.71; Hf 1.63 -2.17 -2.20"}, "highest_top": {"distance_from_the_lowest_site_Å": 3.4, "film's_bonds_changed_since_then": {"broken": {"Hf–O": 4, "Hf–N": 2}, "made": {"Hf–O": 3, "Hf–N": 2}}, "neighbours_Å": "O 2.15, N 2.39, O 2.43, O 2.48, Si 2.53, Hf 2.63", "guest's_Bader_charge_e": 0.3, "cell's_moment_μB": 0, "lowest_empty_level": {"over_the_film's_valence_edge_eV": 2.45, "share_on_the_guest": 0.31}, "film's_strain_energy_eV": 1.82, "atoms_within_3.6_Å_of_the_guest_xyz": "O -0.40 0.93 1.90; N 1.65 -1.65 -0.51; O 0.11 -0.45 -2.38; O -2.30 -0.77 0.56; Si 0.37 -1.94 -1.59; Si -1.85 0.21 1.84; Hf 2.53 -0.18 0.72; N -1.25 2.59 -0.36; O 2.09 1.89 0.91; O 2.41 0.82 -1.64; N -1.02 -2.74 -1.09; Si 1.12 0.81 -2.85; O 0.79 2.45 -2.09; Hf 0.08 3.12 1.47; N 2.38 -1.63 2.10"}, "hops": [{"top_eV": 1.13, "neighbours_at_the_top_Å": "O 2.08, O 2.17, N 2.36", "next_site_eV": 0.38, "neighbours_there_Å": "N 2.12, O 2.18, O 2.56", "guest_moves_Å": 0.7, "film's_largest_move_Å": 2.4, "lesser_sites_passed": 3}, {"top_eV": 2.93, "neighbours_at_the_top_Å": "O 2.15, N 2.39, O 2.43, O 2.48, Si 2.53, Hf 2.63", "next_site_eV": 0.4, "neighbours_there_Å": "N 2.15, N 2.18, O 2.38, O 2.55, Hf 2.64, Hf 3.06", "guest_moves_Å": 6.2, "film's_largest_move_Å": 0.4, "lesser_sites_passed": 4}, {"top_eV": 1.86, "neighbours_at_the_top_Å": "N 2.02, O 2.19, O 2.56, N 2.57, Hf 2.62", "next_site_eV": 1.6, "neighbours_there_Å": "N 2.03, O 2.10, N 2.26, Hf 2.66", "guest_moves_Å": 1.8, "film's_largest_move_Å": 0.4}, {"top_eV": 2.11, "neighbours_at_the_top_Å": "N 2.18, O 2.28, N 2.36, O 2.53, Hf 2.71, Hf 2.76, Hf 2.81", "next_site_eV": 1.22, "neighbours_there_Å": "O 2.14, O 2.34, O 2.58, N 2.64", "guest_moves_Å": 3.1, "film's_largest_move_Å": 0.3, "lesser_sites_passed": 1}, {"top_eV": 1.6, "neighbours_at_the_top_Å": "O 2.22, O 2.30, O 2.39", "next_site_eV": 0.35, "neighbours_there_Å": "N 2.06, N 2.12, O 2.61", "guest_moves_Å": 3.3, "film's_largest_move_Å": 0.2}, {"top_eV": 1.49, "neighbours_at_the_top_Å": "O 2.05, O 2.23, Si 2.79", "next_site_eV": 1.4, "neighbours_there_Å": "O 1.99, O 2.07, Si 2.89", "guest_moves_Å": 2.1, "film's_largest_move_Å": 0.5}], "film's_bonds_changed_at_the_end": {"broken": {"Hf–O": 5, "Hf–N": 2}, "made": {"Hf–O": 3, "Hf–N": 1}}, "lasting_change_in_the_film_eV": 0.13}}, "cell 2": {"search": "5 paths that a learned potential proposed, 414 pulls (11 of them drawing together atoms of the film that had lost a bond) and 12 bands met 122 sites and 28 converged saddles, in 11,824 force calls, of which the last 7,359 gained little or nothing.", "barrier_eV": {"r²SCAN": 2.89, "r²SCAN+rVV10": 2.89, "PBEsol": 2.64, "HSE06": 2.91, "DD-PBE0": 2.92}, "r²SCAN": {"lowest_site": {"film's_bonds_changed": {"broken": {"Hf–O": 3, "Hf–N": 1, "Si–O": 2}, "made": {"Hf–O": 4, "Si–O": 2}}, "neighbours_Å": "N 2.05, O 2.05", "guest's_Bader_charge_e": 0.35, "cell's_moment_μB": 0, "film's_strain_energy_eV": 1.62, "atoms_within_3.6_Å_of_the_guest_xyz": "N 1.60 -1.24 0.29; O -1.75 0.98 -0.41; N -0.31 0.31 -2.74; O -0.58 -2.69 1.46; O 2.21 0.49 2.15; Hf 1.24 -1.71 2.30; Hf -1.49 -1.34 -2.45; O -2.27 -2.12 -0.59; Si -2.03 2.44 0.16; O 0.07 -2.55 -1.95; O -0.74 3.05 0.90; Hf 3.28 0.02 0.49; O -2.67 -1.15 1.90; O 2.27 -0.62 -2.56; Hf 2.10 -2.57 -1.24"}, "highest_top": {"distance_from_the_lowest_site_Å": 8.3, "film's_bonds_changed_since_then": {"broken": {"Hf–O": 4, "Si–O": 2}, "made": {"Hf–O": 3, "Hf–N": 1, "Si–O": 2}}, "neighbours_Å": "O 2.17, O 2.17, O 2.52, O 2.61, Hf 2.69", "guest's_Bader_charge_e": 0.45, "cell's_moment_μB": 0, "film's_strain_energy_eV": 1.1, "atoms_within_3.6_Å_of_the_guest_xyz": "O 1.40 0.74 -1.48; O -0.42 -1.99 0.75; O -2.48 -0.42 0.00; O 0.82 2.41 0.60; O -1.14 0.66 2.28; Si 0.14 1.18 -2.38; Hf 2.43 1.05 0.48; O -1.21 0.27 -2.43; O 1.89 -0.01 2.11; Hf -1.97 -0.99 1.80; Si -0.45 -2.81 -0.78; O -0.62 -2.23 -2.34; O -0.35 2.63 -1.96; O -2.25 2.52 0.65"}, "hops": [{"top_eV": 2.29, "neighbours_at_the_top_Å": "O 2.50, O 2.58, N 2.65, Hf 2.83", "next_site_eV": 1.1, "neighbours_there_Å": "N 2.04, O 2.15", "guest_moves_Å": 3.3, "film's_largest_move_Å": 1.0, "lesser_sites_passed": 1}, {"top_eV": 1.74, "neighbours_at_the_top_Å": "N 2.20", "next_site_eV": 0.88, "neighbours_there_Å": "N 2.07, O 2.15", "guest_moves_Å": 2.9, "film's_largest_move_Å": 0.3}, {"top_eV": 1.39, "neighbours_at_the_top_Å": "N 2.08, O 2.17", "next_site_eV": 0.87, "neighbours_there_Å": "N 2.07, O 2.13", "guest_moves_Å": 0.1, "film's_largest_move_Å": 1.2}, {"top_eV": 2.67, "neighbours_at_the_top_Å": "O 2.07, O 2.12, O 2.57", "next_site_eV": 0.68, "neighbours_there_Å": "N 2.05, O 2.09", "guest_moves_Å": 4.9, "film's_largest_move_Å": 0.4, "lesser_sites_passed": 2}, {"top_eV": 1.96, "neighbours_at_the_top_Å": "N 2.05, O 2.12, Hf 3.21", "next_site_eV": 0.53, "neighbours_there_Å": "N 2.04, O 2.11", "guest_moves_Å": 0.0, "film's_largest_move_Å": 1.3, "lesser_sites_passed": 1}, {"top_eV": 2.89, "neighbours_at_the_top_Å": "O 2.17, O 2.17, O 2.52, O 2.61, Hf 2.69", "next_site_eV": 2.07, "neighbours_there_Å": "O 2.04, O 2.05, O 2.58, O 2.60", "guest_moves_Å": 4.9, "film's_largest_move_Å": 1.3, "lesser_sites_passed": 3}], "film's_bonds_changed_at_the_end": {"broken": {"Hf–O": 8, "Si–O": 2}, "made": {"Hf–O": 6, "Hf–N": 1, "Si–O": 2}}, "lasting_change_in_the_film_eV": -0.04}}}, "run_times": ["further relaxations at one charge, in r²SCAN at the searches' cutoff, in our DFT code, 2 runs (111 atoms): 76 to 87 s each on one H100.", "a stretch of the search for hops, in r²SCAN at the searches' cutoff, in our DFT code, 4 runs (111 atoms): 475 to 1,555 s each on one H100.", "searches for saddles and their ends with a learned potential, and not DFT, 4 runs (111 atoms): 347 to 492 s each on one shared H100.", "saddles from proposed paths, in r²SCAN at the searches' cutoff, in our DFT code, 2 runs (111 atoms): 96 to 105 s each on one H100.", "bands that could complete a lower chain, in r²SCAN at the searches' cutoff, in our DFT code, 2 runs (111 atoms): 42 to 44 s each on one H100.", "single points in r²SCAN, with the search for lower states, in our DFT code, 8 runs (110 to 111 atoms): 109 to 784 s each on 8 vCPUs (AMD EPYC 9755).", "single points in r²SCAN, then r²SCAN+rVV10, then PBEsol, with the search for lower states, in our DFT code, 4 runs (111 atoms): 172 to 228 s each on 8 vCPUs (AMD EPYC 9755).", "single points in HSE06, then DD-PBE0, with the search for lower states, in our DFT code, 4 runs (111 atoms): 18 to 31 s each on one H100.", "relaxations of the film with the guest taken out, in r²SCAN at the searches' cutoff, in our DFT code, 2 runs (110 atoms): 264 to 519 s each on 4 vCPUs (AMD EPYC 9755)."]}